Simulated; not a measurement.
{"series": "Ir(cyclo[CCH2CH2CHCHCH2CH2CH])(Cp)* → Ir(Cp)* + cyclo[CCH2CH2CHCHCH2CH2CH]* (Cp is cyclopentadienyl, C5H5), on the clean faces of conductors", "what_changes": "the face", "about": "These values are gathered from the members' own records, and the series may have further members that aren't given here. A pair of members is compared in the methods that have both. The methods disagree on it if two put it in opposite orders, each by more than any stated margin, and it's otherwise too close to tell if one is within that margin. Signs are counted likewise. A percentage is null where the mean size is within the margin. Agreement between methods doesn't show that they're right.", "quantities": [{"quantity": "the reaction's energy, in eV", "methods_and_checks": ["Plane-wave PAW DFT. rev-vdW-DF2 made the structures and vibrations, from starts that learned potentials proposed, and r²SCAN+rVV10, optB88-vdW and RPBE are single points on those structures. optB88-vdW is close kin to rev-vdW-DF2, so their agreement shows little, and RPBE has no dispersion, so it binds large fragments too weakly. A star marks what is adsorbed. Each fragment is alone in its cell on a clean face, where a film that grows is crowded and rough. Energies are electronic, with no zero-point energy unless they say so. Against 9 binding energies of H, O and small molecules on Ru, Rh and Ir, derived from measurements, the mean absolute error was 0.33 eV (29% of the mean size) in rev-vdW-DF2, 0.49 (43%) in r²SCAN+rVV10, 0.33 (29%) in optB88-vdW and 0.29 (25%) in RPBE. In rev-vdW-DF2, all of them were too strong. RPBE's error is mostly that of NH₃ and two alkanes, which it binds too weakly or not at all. In rev-vdW-DF2, 7 differences between them of over 0.2 eV (0.61 on average) were 25% off, and 100% had the right sign. So rev-vdW-DF2 missed our pass mark (0.2 eV and 25%, with differences under 50% off and 85% right in sign). Trends between faces are barely tested. No measured case had a halogen, a precursor or a large ligand, or was on Mo or a compound. In all 26 whole reactions that were checked against tabulated enthalpies (of metal halides, carbonyls and RuO₄), all four methods put the way from the gaseous precursor to the film too far uphill, by a mean 1.6 to 1.9 eV a molecule (47% to 57% of the mean size). Their spread doesn't show this error, and how it's shared among the steps is unknown."], "members": [{"member": "Ir(100)", "note": "Ir(cyclo[CCH2CH2CHCHCH2CH2CH])(Cp)* has a ring that lies on the slab, and holds its Ir by only one carbon, so it's well on the way to splitting.", "rev-vdW-DF2": -0.22, "r²SCAN+rVV10": -0.36, "optB88-vdW": -0.24, "RPBE": -0.67}, {"member": "Ir(111)", "note": "Ir(cyclo[CCH2CH2CHCHCH2CH2CH])(Cp)* has a ring that lies on the slab, and holds its Ir by only one carbon, so it's well on the way to splitting.", "rev-vdW-DF2": 0.15, "r²SCAN+rVV10": 0.13, "optB88-vdW": 0.16, "RPBE": -0.21}, {"member": "Ir(211)", "note": "Ir(cyclo[CCH2CH2CHCHCH2CH2CH])(Cp)* has a ring that lies on the slab, and holds its Ir by only one carbon, so it's well on the way to splitting.", "rev-vdW-DF2": -0.17, "r²SCAN+rVV10": -0.18, "optB88-vdW": -0.14, "RPBE": -0.53}], "agreement": {"margin": 0.05, "all methods but RPBE": {"on_each_member's_sign": {"agree": 3, "disagree": 0}, "on_each_pair's_order": {"agree": 2, "disagree": 0, "too_close_to_tell": 1}}, "all methods": {"on_each_member's_sign": {"agree": 2, "disagree": 1}, "on_each_pair's_order": {"agree": 2, "disagree": 0, "too_close_to_tell": 1}}, "r²SCAN+rVV10 against rev-vdW-DF2": {"on_each_member's_sign": {"agree": 3, "disagree": 0}, "on_each_pair's_order": {"agree": 2, "disagree": 0, "too_close_to_tell": 1}, "mean_difference": -0.0567, "mean_absolute_difference_as_percent_of_the_mean_size": 31.5, "mean_absolute_difference_in_changes_between_members_as_percent_of_their_mean_size": 35.1}, "optB88-vdW against rev-vdW-DF2": {"on_each_member's_sign": {"agree": 3, "disagree": 0}, "on_each_pair's_order": {"agree": 2, "disagree": 0, "too_close_to_tell": 1}, "mean_difference": 0.00667, "mean_absolute_difference_as_percent_of_the_mean_size": 11.1, "mean_absolute_difference_in_changes_between_members_as_percent_of_their_mean_size": 13.5}, "RPBE against rev-vdW-DF2": {"on_each_member's_sign": {"agree": 2, "disagree": 1}, "on_each_pair's_order": {"agree": 2, "disagree": 0, "too_close_to_tell": 1}, "mean_difference": -0.39, "mean_absolute_difference_as_percent_of_the_mean_size": 216.7, "mean_absolute_difference_in_changes_between_members_as_percent_of_their_mean_size": 24.3}}}, {"quantity": "the barrier, as the rise from the reactants to the highest of them, the top and the products, in eV", "methods_and_checks": ["Plane-wave PAW DFT. rev-vdW-DF2 made the structures and vibrations, from starts that learned potentials proposed, and r²SCAN+rVV10, optB88-vdW and RPBE are single points on those structures. optB88-vdW is close kin to rev-vdW-DF2, so their agreement shows little, and RPBE has no dispersion, so it binds large fragments too weakly. A star marks what is adsorbed. Each fragment is alone in its cell on a clean face, where a film that grows is crowded and rough. Energies are electronic, with no zero-point energy unless they say so. Against 15 barriers of small molecules on Ru, Rh, Ir and NiAl, derived from measurements (three are those of functionals that match molecular beams, one of them RPBE), the mean absolute error was 0.41 eV (46% of the mean size) in rev-vdW-DF2, 0.50 (55%) in r²SCAN+rVV10, 0.35 (39%) in optB88-vdW and 0.16 (18%) in RPBE. On average rev-vdW-DF2 put the 7 from the gas 0.56 eV (77%) too low, the 5 splittings on the surface 0.29 eV (31%) too low and the 3 recombinations 0.28 eV (22%) too high. In rev-vdW-DF2, 29 differences between them of over 0.2 eV (0.87 on average) were 58% off, and 86% had the right sign. So rev-vdW-DF2 missed our pass mark (0.2 eV and 25%, with differences under 50% off and 85% right in sign). RPBE met it. Trends between faces are barely tested. No measured case had a halogen, a precursor or a large ligand, or was on Mo or a silicide. In all 26 whole reactions that were checked against tabulated enthalpies (of metal halides, carbonyls and RuO₄), all four methods put the way from the gaseous precursor to the film too far uphill, by a mean 1.6 to 1.9 eV a molecule (47% to 57% of the mean size). Their spread doesn't show this error, and how it's shared among the steps is unknown."], "members": [{"member": "Ir(100)", "note": "The saddle's mode hardly changes the reacting Ir–C distance, so it's mainly another motion, such as a turn, a slide or an approach to the slab. Further bonds part past its top. Ir(cyclo[CCH2CH2CHCHCH2CH2CH])(Cp)* has a ring that lies on the slab, and holds its Ir by only one carbon, so it's well on the way to splitting.", "rev-vdW-DF2": 1.07, "r²SCAN+rVV10": 1.11, "optB88-vdW": 0.93, "RPBE": 0.92}, {"member": "Ir(111)", "note": "In DFT a rough band between a minimum of the reactants and one of the products showed no saddle above both, so the top is the highest minimum on it. Ir(cyclo[CCH2CH2CHCHCH2CH2CH])(Cp)* has a ring that lies on the slab, and holds its Ir by only one carbon, so it's well on the way to splitting.", "rev-vdW-DF2": 1.39, "r²SCAN+rVV10": 1.49, "optB88-vdW": 1.34, "RPBE": 1.25}, {"member": "Ir(211)", "note": "Ir(cyclo[CCH2CH2CHCHCH2CH2CH])(Cp)* has a ring that lies on the slab, and holds its Ir by only one carbon, so it's well on the way to splitting.", "rev-vdW-DF2": 0.34, "r²SCAN+rVV10": 0.37, "optB88-vdW": 0.37, "RPBE": 0.37}], "agreement": {"margin": 0.05, "all methods but RPBE": {"on_each_member's_sign": {"agree": 3, "disagree": 0}, "on_each_pair's_order": {"agree": 3, "disagree": 0}}, "all methods": {"on_each_member's_sign": {"agree": 3, "disagree": 0}, "on_each_pair's_order": {"agree": 3, "disagree": 0}}, "r²SCAN+rVV10 against rev-vdW-DF2": {"on_each_member's_sign": {"agree": 3, "disagree": 0}, "on_each_pair's_order": {"agree": 3, "disagree": 0}, "mean_difference": 0.0567, "mean_absolute_difference_as_percent_of_the_mean_size": 6.1, "mean_absolute_difference_in_changes_between_members_as_percent_of_their_mean_size": 6.7}, "optB88-vdW against rev-vdW-DF2": {"on_each_member's_sign": {"agree": 3, "disagree": 0}, "on_each_pair's_order": {"agree": 3, "disagree": 0}, "mean_difference": -0.0533, "mean_absolute_difference_as_percent_of_the_mean_size": 7.9, "mean_absolute_difference_in_changes_between_members_as_percent_of_their_mean_size": 16.2}, "RPBE against rev-vdW-DF2": {"on_each_member's_sign": {"agree": 3, "disagree": 0}, "on_each_pair's_order": {"agree": 3, "disagree": 0}, "mean_difference": -0.0867, "mean_absolute_difference_as_percent_of_the_mean_size": 11.4, "mean_absolute_difference_in_changes_between_members_as_percent_of_their_mean_size": 17.1}}}]}